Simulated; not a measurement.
{"formula": "Sr2Au4Zn3Bi", "space_group": "P-4m2", "property": "Bader charges", "method": {"name": "r²SCAN, with Bader's analysis of the density", "program": "our DFT code", "known_error": "In our tests on over 100 crystals, our DFT code's and VASP's mean charges of an element differed by 0.01 e in the median, and by about 0.3 e at most, in perchlorates, where our DFT code's match a calculation with all the electrons."}, "notes": ["Sites are numbered by element in the order of the structure's list, and are given only where an element's atoms differ by 0.05 e or more.", "A Bader charge is not an oxidation state: in a salt it's usually smaller, and in an alloy it also counts how the atoms share the space.", "Our own script averages the atoms' charges, and gives any maximum of the density on a bond between two like atoms of a non-metal or metalloid to those atoms.", "Electrons between the atoms, as in an electride, count as an atom's unless the density has a maximum there.", "The values leave out spin–orbit coupling."], "values": {"mean_charges_e": {"Sr": 1.47, "Au": -0.96, "Zn": 0.29, "Bi": 0.01}, "charges_of_unlike_sites_e": {"Au1": -0.81, "Au2": -0.83, "Au3": -1.1, "Zn1": 0.21, "Zn2": 0.34}, "mean_basin_volumes_Å3": {"Sr": 19.6, "Au": 28.0, "Zn": 16.1, "Bi": 28.5}}, "structure": {"cell": {"a": 4.579, "c": 10.877}, "sites": [["Sr", "2g", 0, 0.5, 0.2361], ["Au", "1a", 0, 0, 0], ["Au", "1b", 0.5, 0.5, 0], ["Au", "2g", 0, 0.5, 0.658], ["Zn", "1c", 0.5, 0.5, 0.5], ["Zn", "2g", 0, 0.5, 0.8886], ["Bi", "1d", 0, 0, 0.5]], "relaxed_in": "r²SCAN", "starting_structure": "a calculated one from the Alexandria database"}, "ground_state": {"method": "r²SCAN", "program": "our DFT code", "energy_above_hull_meV_per_atom": 78, "magnetic_order": "none"}, "run_times": {"this_property": ["Our DFT code, r²SCAN single point with Bader charges (10 atoms, 384 k-points): 39 s on 4 vCPUs (AMD EPYC)."]}}